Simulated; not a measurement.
{"material": "Be on AlGaN₂(000-1)", "family": "contacts to nitride semiconductors", "design": {"semiconductor": "AlGaN2", "face": "(000-1)", "contact": "Be"}, "name": "Be on AlGaN₂(000-1)", "semiconductor": "AlGaN2", "semiconductor_face": "(000-1)", "contact": "Be", "contact_structure": "hcp", "contact_space_group": "P6_3/mmc", "spin": "none, so any magnetic order is left out", "terminating_element": null, "segregated_element": null, "method": "Periodic cells of alternating semiconductor and contact, each with two interfaces and its own orientation of the contact, which takes the strain. The learned potential PET-MAD chose each cell's endings and arrangement. Our DFT code then relaxed all but the semiconductor's middle in r²SCAN (PAW, 480 eV). A barrier joins r²SCAN's Fermi level to the bulk's HSE06 band edges through the electrostatic potential in that middle, with spin–orbit coupling in the valence edge. It is the named face's, and the interface energy is the mean of that face's and the opposite one's. The interface energy is against the bulk semiconductor and the strained contact, whose strain energy is the learned potential's, at the chemical potentials given, which are in the middle of any range that is left free, and against the pure element for any added atoms. That with no reservoir has each cell at the potentials that favour it least, of those that the two crystals allow with the difference between the two mixed elements held as given. A relaxation has settled once its forces are under 0.12 eV/Å and the next step promises under 0.03 eV, or once they are under 0.35 eV/Å and two steps have gained under 0.03 eV.", "check_against_measurements": {"summary": "This method failed its comparison with measurements on such contacts. Against published electron barriers of 13 contacts on GaN and AlN, it was 1.16 eV off (root mean square), though studies of n-type and p-type layers differ by more than that among themselves. Within one study, the difference between two contacts was 1.00 eV off, which is worse than the 0.42 eV of predicting none. AlGaN₂, BN, most compounds and interface energies are unchecked. That comparison came before the search was made to favour stoichiometric faces, and a rerun of most of its cases was still worse than predicting none. The calculated gaps of GaN and AlN are 3.15 and 5.61 eV, against a measured 3.43 (Liu et al., MRS Proceedings) and 6.02 (Physical Review B 82, 075208, 2010). So these values are this method's, and aren't known to be a real contact's.", "properties": {}}, "notes": ["across this face the ordered alloy is a stack of pure planes, and each face is tried with only three of its four endings, so which parent compound's layer the contact meets, and a surplus of up to a plane, needn't be a preference", "on this polar face the barrier is rough, as the potential's slope in the semiconductor's middle is followed in a straight line to the face", "every interface is clean and at 0 K; the search lets the outer 3 to 4 Å of each crystal mix, which for a reactive metal can take up most or all of the contact, as that may be only 11 Å thick", "the search is short and can miss the lowest arrangement, and the barriers have no image lowering or band bending", "the k-mesh is shifted to leave out the zone's centre, so states at a band's very edge aren't sampled; a negative barrier means that the Fermi level lies in the band, and its size is rough", "VASP supplied the band edges' small steps from the k-mesh to the true extrema, and the spin–orbit shift", "the two mixed elements' chemical potentials differ as the energies of formation of AlN and GaN do, or as nearly as the contact allows", "in choosing the cells, any more or less N than a stoichiometric face has was priced at whichever end of the semiconductor's range of chemical potentials favours it least", "AlGaN₂ is an ordered crystal, which stands for the alloy with equal parts", "the search could add or remove outer atoms, so the element that meets the contact needn't be the one that usually ends this face"], "caution": "Some of these results are doubtful; see the notes after them.", "electron_barrier_eV": 1.9, "hole_barrier_eV": 2.28, "hse06_band_gap_eV": 4.18, "interface_energy_J_per_m2": -0.38, "interface_energy_with_no_reservoir_J_per_m2": 0.49, "values_are": "means over the cells", "cells_without_a_result": 0, "barrier_standard_error_eV": 0.21, "barrier_standard_error_is": "from these cells' scatter", "chemical_potentials_against_the_elements_eV": {"Al": -2.6, "Ga": -0.65, "N": -0.65, "Be": 0.0}, "cells": [{"contact_face": "(0001)", "contact_strains_percent": [5.0, 5.0], "area_angstrom2": 34.3, "formula": "Al16Be61Ga15N38", "electron_barrier_eV": 1.71, "hole_barrier_eV": 2.48, "interface_energy_J_per_m2": -1.05, "rough_electron_barrier_at_the_opposite_face_eV": 0.34, "k_mesh": [6, 6, 1], "largest_force_eV_per_angstrom": 0.048, "relaxation_settled": true, "thickest_mixed_layer_angstrom": 2.1, "contact_atoms": 61, "contact_atoms_over_3.6_angstrom_from_the_semiconductors": 31, "structure_from_the_learned_potential": {"lattice_angstrom": [[6.291, 0.0, 0.0], [3.145, 5.448, 0.0], [3.8, 2.168, 37.525]], "species": ["Be", "Be", "Be", "Be", "Be", "Be", "Be", "Be", "Be", "Be", "Be", "N", "N", "N", "N", "Be", "Be", "Be", "Ga", "N", "N", "N", "Ga", "N", "Ga", "Be", "Al", "Al", "Al", "Al", "N", "N", "N", "N", "Ga", "Ga", "Ga", "Ga", "N", "N", "N", "N", "Al", "Al", "Al", "Al", "N", "N", "N", "N", "Ga", "Ga", "Ga", "Ga", "N", "N", "N", "N", "Al", "Al", "Al", "Al", "N", "N", "N", "N", "Ga", "Ga", "Ga", "Ga", "N", "N", "N", "N", "Al", "Al", "Al", "Al", "N", "N", "N", "N", "Be", "Be", "Be", "Be", "N", "N", "Be", "Be", "Be", "Be", "Be", "Be", "Be", "Be", "Be", "Be", "Be", "Be", "Be", "Be", "Be", "Be", "Be", "Be", "Be", "Be", "Be", "Be", "Be", "Be", "Be", "Be", "Be", "Be", "Be", "Be", "Be", "Be", "Be", "Be", "Be", "Be", "Be", "Be", "Be", "Be", "Be", "Be"], "cartesian_positions_angstrom": [[5.565, 1.649, -12.893], [3.253, 0.927, -12.88], [1.46, 2.52, -12.798], [8.168, 4.846, -12.821], [3.788, 3.198, -12.758], [0.983, 0.065, -12.876], [5.937, 4.063, -12.768], [4.379, 1.154, -11.157], [4.666, 4.328, -10.417], [7.772, 3.531, -10.391], [1.877, 1.184, -11.17], [6.225, 3.706, -9.667], [3.053, 3.86, -9.858], [4.745, 0.955, -9.632], [1.556, 0.538, -9.764], [6.174, 0.07, -9.853], [5.125, 2.559, -9.195], [6.291, 5.353, -9.302], [3.077, 3.631, -7.916], [6.318, -0.034, -7.18], [4.802, 2.767, -7.414], [6.256, 5.363, -7.35], [1.512, 0.968, -7.821], [7.784, 2.776, -7.268], [4.73, 0.854, -7.608], [6.365, 3.641, -7.773], [0.017, -0.016, -5.307], [7.858, 2.734, -5.374], [6.269, 5.427, -5.388], [4.735, 2.751, -5.418], [4.706, 0.916, -4.874], [6.286, 3.634, -4.82], [1.582, 0.913, -4.819], [3.156, 3.614, -4.822], [4.718, 0.908, -2.846], [6.291, 3.632, -2.846], [1.573, 0.908, -2.846], [3.145, 3.632, -2.846], [0.0, 0.0, -2.178], [7.864, 2.724, -2.178], [6.291, 5.448, -2.178], [4.718, 2.724, -2.178], [0.0, 0.0, -0.286], [7.864, 2.724, -0.286], [6.291, 5.448, -0.286], [4.718, 2.724, -0.286], [4.718, 0.908, 0.286], [6.291, 3.632, 0.286], [1.573, 0.908, 0.286], [3.145, 3.632, 0.286], [4.718, 0.908, 2.252], [6.291, 3.632, 2.252], [1.573, 0.908, 2.252], [3.145, 3.632, 2.252], [0.0, 0.0, 2.919], [7.864, 2.724, 2.919], [6.291, 5.448, 2.919], [4.718, 2.724, 2.919], [0.001, -0.002, 4.808], [7.866, 2.724, 4.807], [6.291, 5.45, 4.808], [4.719, 2.726, 4.807], [4.719, 0.91, 5.387], [6.293, 3.631, 5.389], [1.57, 0.908, 5.393], [3.145, 3.63, 5.4], [4.722, 0.916, 7.335], [6.3, 3.632, 7.337], [1.563, 0.909, 7.346], [3.142, 3.628, 7.358], [3.148, 0.004, 8.002], [4.731, 2.73, 8.027], [9.425, 5.447, 8.028], [7.858, 2.72, 8.044], [3.149, 0.022, 9.86], [4.752, 2.733, 9.902], [9.418, 5.454, 9.907], [1.571, 2.698, 9.935], [3.15, 3.607, 10.48], [1.558, 0.884, 10.489], [4.714, 0.93, 10.504], [6.312, 3.666, 10.533], [1.632, 0.463, 12.042], [3.332, 3.667, 12.042], [4.377, 1.023, 12.068], [6.397, 3.96, 12.104], [3.153, 0.148, 12.78], [3.793, 4.916, 12.959], [2.718, 1.634, 13.811], [6.478, 0.789, 13.881], [4.924, 2.348, 13.909], [5.249, 4.686, 13.903], [7.156, 2.991, 14.012], [2.968, 3.872, 14.049], [7.441, 5.387, 14.058], [2.997, 0.222, 15.839], [5.278, 1.007, 15.747], [1.26, 1.719, 15.712], [5.72, 3.373, 15.727], [3.51, 2.54, 15.737], [7.964, 4.12, 15.763], [3.925, 4.901, 15.861], [2.579, 1.526, 17.543], [4.831, 2.301, 17.541], [7.066, 3.07, 17.545], [5.272, 4.624, 17.566], [3.023, 3.848, 17.564], [7.526, 5.408, 17.551], [6.624, 0.749, 17.557], [3.026, 0.219, 19.343], [5.272, 0.996, 19.329], [1.229, 1.778, 19.33], [5.721, 3.335, 19.33], [3.475, 2.553, 19.326], [7.968, 4.112, 19.333], [3.926, 4.89, 19.344], [2.574, 1.512, 21.11], [4.818, 2.297, 21.101], [7.063, 3.075, 21.109], [5.272, 4.634, 21.119], [3.028, 3.848, 21.107], [7.514, 5.41, 21.121], [6.619, 0.737, 21.119], [3.042, 0.216, 22.946], [5.278, 0.994, 22.886], [1.213, 1.778, 22.9], [5.699, 3.338, 22.891], [3.464, 2.536, 22.881], [7.974, 4.114, 22.876], [3.918, 4.909, 22.92]]}, "structure_relaxed_in_r2scan": {"lattice_angstrom": [[6.291, 0.0, 0.0], [3.145, 5.448, 0.0], [3.785, 2.162, 37.473]], "species": ["Be", "Be", "Be", "Be", "Be", "Be", "Be", "Be", "Be", "Be", "Be", "N", "N", "N", "N", "Be", "Be", "Be", "Ga", "N", "N", "N", "Ga", "N", "Ga", "Be", "Al", "Al", "Al", "Al", "N", "N", "N", "N", "Ga", "Ga", "Ga", "Ga", "N", "N", "N", "N", "Al", "Al", "Al", "Al", "N", "N", "N", "N", "Ga", "Ga", "Ga", "Ga", "N", "N", "N", "N", "Al", "Al", "Al", "Al", "N", "N", "N", "N", "Ga", "Ga", "Ga", "Ga", "N", "N", "N", "N", "Al", "Al", "Al", "Al", "N", "N", "N", "N", "Be", "Be", "Be", "Be", "N", "N", "Be", "Be", "Be", "Be", "Be", "Be", "Be", "Be", "Be", "Be", "Be", "Be", "Be", "Be", "Be", "Be", "Be", "Be", "Be", "Be", "Be", "Be", "Be", "Be", "Be", "Be", "Be", "Be", "Be", "Be", "Be", "Be", "Be", "Be", "Be", "Be", "Be", "Be", "Be", "Be", "Be", "Be"], "cartesian_positions_angstrom": [[5.604, 1.667, -12.868], [3.234, 0.929, -12.869], [1.48, 2.548, -12.749], [8.162, 4.869, -12.799], [3.815, 3.184, -12.744], [0.958, 0.066, -12.868], [5.949, 4.058, -12.757], [4.382, 1.142, -11.182], [4.66, 4.313, -10.43], [7.774, 3.496, -10.45], [1.9, 1.185, -11.177], [6.227, 3.71, -9.643], [3.056, 3.858, -9.857], [4.737, 0.954, -9.636], [1.565, 0.54, -9.769], [6.164, 0.076, -9.963], [5.131, 2.558, -9.218], [6.301, 5.366, -9.424], [3.071, 3.643, -7.943], [6.311, -0.03, -7.168], [4.797, 2.763, -7.405], [6.252, 5.363, -7.306], [1.512, 0.954, -7.853], [7.777, 2.775, -7.272], [4.721, 0.84, -7.649], [6.364, 3.661, -7.804], [0.012, -0.013, -5.314], [7.854, 2.734, -5.39], [6.27, 5.429, -5.388], [4.734, 2.749, -5.438], [4.707, 0.918, -4.842], [6.285, 3.632, -4.804], [1.578, 0.914, -4.801], [3.155, 3.615, -4.811], [4.718, 0.908, -2.846], [6.291, 3.632, -2.846], [1.573, 0.908, -2.846], [3.145, 3.632, -2.846], [0.0, 0.0, -2.178], [7.864, 2.724, -2.178], [6.291, 5.448, -2.178], [4.718, 2.724, -2.178], [0.0, 0.0, -0.286], [7.864, 2.724, -0.286], [6.291, 5.448, -0.286], [4.718, 2.724, -0.286], [4.718, 0.908, 0.286], [6.291, 3.632, 0.286], [1.573, 0.908, 0.286], [3.145, 3.632, 0.286], [4.718, 0.908, 2.252], [6.291, 3.632, 2.252], [1.573, 0.908, 2.252], [3.145, 3.632, 2.252], [0.0, 0.0, 2.919], [7.864, 2.724, 2.919], [6.291, 5.448, 2.919], [4.718, 2.724, 2.919], [0.003, -0.003, 4.82], [7.869, 2.722, 4.818], [6.293, 5.449, 4.82], [4.722, 2.725, 4.818], [4.722, 0.91, 5.378], [6.298, 3.632, 5.38], [1.573, 0.907, 5.386], [3.149, 3.629, 5.392], [4.728, 0.914, 7.343], [6.311, 3.631, 7.346], [1.566, 0.906, 7.357], [3.152, 3.623, 7.369], [3.154, 0.004, 7.982], [4.744, 2.728, 8.009], [9.429, 5.442, 8.012], [7.868, 2.716, 8.029], [3.157, 0.019, 9.865], [4.774, 2.729, 9.909], [9.416, 5.438, 9.917], [1.583, 2.696, 9.948], [3.172, 3.598, 10.451], [1.559, 0.874, 10.459], [4.716, 0.924, 10.488], [6.331, 3.675, 10.514], [1.611, 0.461, 12.024], [3.395, 3.593, 12.041], [4.364, 1.088, 12.08], [6.474, 3.983, 12.11], [3.121, 0.172, 12.752], [3.789, 4.898, 12.921], [2.728, 1.643, 13.712], [6.459, 0.761, 13.83], [4.94, 2.355, 13.798], [5.217, 4.672, 13.839], [7.154, 2.973, 13.902], [2.891, 3.943, 13.988], [7.394, 5.386, 14.0], [2.971, 0.233, 15.784], [5.239, 0.999, 15.679], [1.25, 1.727, 15.634], [5.711, 3.366, 15.654], [3.501, 2.554, 15.663], [7.918, 4.118, 15.71], [3.91, 4.908, 15.807], [2.557, 1.531, 17.497], [4.807, 2.298, 17.484], [7.05, 3.07, 17.501], [5.256, 4.623, 17.53], [3.006, 3.853, 17.518], [7.507, 5.408, 17.512], [6.605, 0.759, 17.511], [3.008, 0.223, 19.312], [5.25, 1.003, 19.283], [1.21, 1.782, 19.285], [5.705, 3.338, 19.289], [3.46, 2.559, 19.284], [7.95, 4.112, 19.29], [3.908, 4.898, 19.316], [2.562, 1.518, 21.072], [4.804, 2.296, 21.065], [7.055, 3.08, 21.081], [5.259, 4.642, 21.091], [3.02, 3.852, 21.074], [7.501, 5.408, 21.079], [6.606, 0.745, 21.081], [3.044, 0.226, 22.918], [5.268, 0.991, 22.85], [1.196, 1.779, 22.859], [5.678, 3.349, 22.847], [3.445, 2.547, 22.839], [7.963, 4.116, 22.843], [3.912, 4.91, 22.89]]}}, {"contact_face": "(0001)", "contact_strains_percent": [1.9, 1.9], "area_angstrom2": 60.0, "formula": "Al28Be97Ga28N65", "electron_barrier_eV": 1.66, "hole_barrier_eV": 2.52, "interface_energy_J_per_m2": -0.16, "rough_electron_barrier_at_the_opposite_face_eV": 0.23, "k_mesh": [4, 4, 1], "largest_force_eV_per_angstrom": 0.058, "relaxation_settled": true, "thickest_mixed_layer_angstrom": 0.8, "contact_atoms": 97, "contact_atoms_over_3.6_angstrom_from_the_semiconductors": 49, "structure_from_the_learned_potential": {"lattice_angstrom": [[6.291, 5.448, 0.0], [-7.864, 2.724, 0.0], [-2.531, 0.252, 35.651]], "species": ["Be", "Be", "Be", "Be", "Be", "Be", "Be", "Be", "Be", "Be", "Be", "Be", "Be", "Be", "Be", "Be", "Be", "Be", "Be", "Be", "Be", "Be", "N", "N", "N", "N", "N", "N", "N", "Be", "Be", "Be", "Ga", "Ga", "Ga", "Ga", "N", "N", "N", "N", "N", "N", "N", "Ga", "Ga", "Ga", "Al", "Al", "Al", "Al", "Al", "Al", "Al", "N", "N", "N", "N", "N", "N", "N", "Ga", "Ga", "Ga", "Ga", "Ga", "Ga", "Ga", "N", "N", "N", "N", "N", "N", "N", "Al", "Al", "Al", "Al", "Al", "Al", "Al", "N", "N", "N", "N", "N", "N", "N", "Ga", "Ga", "Ga", "Ga", "Ga", "Ga", "Ga", "N", "N", "N", "N", "N", "N", "N", "Al", "Al", "Al", "Al", "Al", "Al", "Al", "N", "N", "N", "N", "N", "N", "N", "Ga", "Ga", "Ga", "Ga", "Ga", "Ga", "Ga", "N", "N", "N", "N", "N", "N", "N", "Al", "Al", "Al", "Al", "Al", "Al", "Al", "N", "N", "N", "N", "N", "N", "N", "Be", "Be", "Be", "Be", "Be", "Be", "Be", "N", "N", "Be", "Be", "Be", "Be", "Be", "Be", "Be", "Be", "Be", "Be", "Be", "Be", "Be", "Be", "Be", "Be", "Be", "Be", "Be", "Be", "Be", "Be", "Be", "Be", "Be", "Be", "Be", "Be", "Be", "Be", "Be", "Be", "Be", "Be", "Be", "Be", "Be", "Be", "Be", "Be", "Be", "Be", "Be", "Be", "Be", "Be", "Be", "Be", "Be", "Be", "Be", "Be", "Be", "Be", "Be", "Be", "Be", "Be", "Be", "Be", "Be", "Be", "Be", "Be", "Be"], "cartesian_positions_angstrom": [[-2.836, 2.671, -12.824], [1.274, 4.858, -12.786], [-0.591, 6.131, -12.797], [5.298, 4.669, -12.761], [-4.763, 4.001, -12.74], [-6.828, 2.916, -12.742], [3.324, 5.881, -12.688], [-0.887, 1.505, -12.705], [-4.917, 1.723, -12.761], [1.125, 2.539, -12.673], [-0.802, 3.783, -12.734], [-2.679, 5.119, -12.646], [3.198, 3.61, -12.643], [-3.255, 3.893, -11.118], [-1.347, 5.044, -10.822], [-0.168, 2.628, -10.756], [2.326, 4.937, -10.602], [-3.206, 6.302, -10.652], [-0.023, 7.019, -10.742], [2.371, 2.172, -10.643], [-2.48, 1.673, -10.78], [0.082, 0.244, -10.199], [-1.542, 6.563, -9.931], [3.104, 3.586, -9.968], [1.376, 6.243, -9.844], [-0.429, 3.924, -9.758], [-1.121, 1.324, -9.872], [-6.122, 3.385, -9.913], [-3.177, 3.04, -9.752], [-4.682, 2.481, -9.898], [0.063, 5.4, -9.3], [-1.603, 2.849, -9.281], [3.128, 3.618, -8.054], [-1.657, 6.413, -7.926], [-6.288, 3.601, -7.95], [-1.529, 0.861, -7.92], [-0.002, 5.478, -7.382], [-4.746, 2.717, -7.207], [-1.599, 2.724, -7.33], [-3.174, 5.464, -7.304], [3.196, 5.416, -7.308], [1.606, 2.689, -7.294], [6.305, 5.455, -7.246], [-3.241, 3.66, -7.827], [1.67, 6.382, -7.835], [0.05, 3.598, -7.761], [-4.727, 2.722, -5.321], [-3.151, 5.457, -5.372], [-1.583, 2.718, -5.372], [-0.004, 5.461, -5.39], [0.007, 0.006, -5.346], [1.595, 2.713, -5.367], [3.163, 5.432, -5.374], [-6.292, 3.635, -4.807], [3.148, 3.63, -4.825], [-3.143, 3.636, -4.836], [-1.571, 6.353, -4.842], [-1.574, 0.912, -4.832], [0.001, 3.634, -4.878], [1.576, 6.339, -4.845], [-6.291, 3.632, -2.846], [3.145, 3.632, -2.846], [-3.145, 3.632, -2.846], [-1.573, 6.356, -2.846], [-1.573, 0.908, -2.846], [0.0, 3.632, -2.846], [1.573, 6.356, -2.846], [-4.718, 2.724, -2.178], [-3.145, 5.448, -2.178], [-1.573, 2.724, -2.178], [0.0, 5.448, -2.178], [0.0, 0.0, -2.178], [1.573, 2.724, -2.178], [3.145, 5.448, -2.178], [-4.718, 2.724, -0.286], [-3.145, 5.448, -0.286], [-1.573, 2.724, -0.286], [0.0, 5.448, -0.286], [0.0, 0.0, -0.286], [1.573, 2.724, -0.286], [3.145, 5.448, -0.286], [-6.291, 3.632, 0.286], [3.145, 3.632, 0.286], [-3.145, 3.632, 0.286], [-1.573, 6.356, 0.286], [-1.573, 0.908, 0.286], [0.0, 3.632, 0.286], [1.573, 6.356, 0.286], [-6.291, 3.632, 2.252], [3.145, 3.632, 2.252], [-3.145, 3.632, 2.252], [-1.573, 6.356, 2.252], [-1.573, 0.908, 2.252], [0.0, 3.632, 2.252], [1.573, 6.356, 2.252], [-4.718, 2.724, 2.919], [-3.145, 5.448, 2.919], [-1.573, 2.724, 2.919], [0.0, 5.448, 2.919], [0.0, 0.0, 2.919], [1.573, 2.724, 2.919], [3.145, 5.448, 2.919], [-4.717, 2.723, 4.806], [-3.144, 5.45, 4.804], [-1.573, 2.726, 4.81], [0.003, 5.45, 4.807], [-0.0, -0.001, 4.807], [1.576, 2.725, 4.811], [3.146, 5.448, 4.806], [-6.29, 3.627, 5.388], [3.152, 3.635, 5.397], [-3.15, 3.637, 5.393], [-1.573, 6.354, 5.394], [-1.576, 0.905, 5.39], [0.001, 3.636, 5.385], [1.575, 6.356, 5.401], [-1.575, 6.354, 7.345], [0.001, 3.645, 7.333], [-6.288, 3.62, 7.336], [-1.584, 0.9, 7.339], [-3.155, 3.645, 7.344], [3.16, 3.64, 7.35], [1.578, 6.359, 7.357], [1.579, 2.721, 7.975], [-1.579, 2.724, 7.981], [6.284, 5.446, 8.018], [-0.002, 5.462, 8.038], [-4.713, 2.725, 8.046], [-3.138, 5.453, 8.066], [3.14, 5.447, 8.067], [1.573, 2.723, 9.827], [-1.573, 2.73, 9.833], [6.285, 5.45, 9.886], [-0.009, 5.454, 9.918], [-4.707, 2.735, 9.929], [-3.137, 5.457, 9.961], [3.142, 5.44, 9.961], [0.002, 3.632, 10.394], [-6.297, 3.631, 10.458], [-1.569, 0.922, 10.491], [-3.119, 3.625, 10.52], [3.125, 3.608, 10.513], [1.56, 6.366, 10.557], [-1.565, 6.385, 10.566], [0.016, 3.296, 11.94], [-6.404, 3.778, 12.041], [2.837, 3.35, 12.057], [-1.453, 1.127, 12.068], [-2.819, 3.5, 12.086], [1.396, 6.445, 12.138], [-1.452, 6.624, 12.161], [1.412, 2.637, 12.701], [-1.402, 2.752, 12.755], [4.085, 4.734, 13.782], [0.163, 7.403, 13.842], [-0.197, 0.227, 13.872], [0.123, 5.23, 13.922], [-3.747, 5.208, 13.89], [0.001, 2.658, 13.899], [2.007, 3.786, 13.925], [-1.859, 4.003, 13.946], [-4.142, 2.961, 13.925], [-2.139, 1.68, 13.972], [-5.995, 4.236, 14.014], [2.157, 6.109, 14.04], [-1.813, 6.227, 14.136], [0.531, 1.522, 15.729], [-1.503, 0.464, 15.714], [2.747, 4.9, 15.75], [0.689, 3.849, 15.705], [-1.362, 2.78, 15.824], [-3.421, 1.783, 15.748], [0.807, 6.188, 15.764], [-1.214, 5.064, 15.777], [-3.273, 4.047, 15.735], [-5.364, 3.019, 15.752], [-1.114, 7.398, 15.762], [-3.18, 6.348, 15.75], [2.629, 2.585, 15.747], [-5.969, 4.197, 17.535], [-0.164, 0.423, 17.526], [4.083, 4.814, 17.522], [2.026, 3.775, 17.531], [-0.032, 2.728, 17.535], [-2.095, 1.669, 17.545], [2.147, 6.083, 17.548], [0.1, 5.028, 17.534], [-1.972, 3.978, 17.548], [-4.025, 2.937, 17.538], [0.207, 7.338, 17.529], [-1.848, 6.282, 17.541], [-3.913, 5.232, 17.534], [0.567, 1.54, 19.315], [-1.491, 0.489, 19.318], [2.744, 4.889, 19.317], [0.694, 3.839, 19.321], [-1.361, 2.79, 19.336], [-3.425, 1.744, 19.329], [0.812, 6.147, 19.324], [-1.244, 5.096, 19.32], [-3.294, 4.049, 19.322], [-5.361, 3.01, 19.312], [-1.126, 7.406, 19.32], [-3.185, 6.357, 19.312], [2.625, 2.586, 19.334], [-5.964, 4.203, 21.117], [-0.161, 0.43, 21.115], [4.072, 4.808, 21.102], [2.009, 3.771, 21.12], [-0.033, 2.74, 21.136], [-2.095, 1.674, 21.128], [2.129, 6.08, 21.141], [0.097, 5.024, 21.103], [-1.967, 3.974, 21.134], [-4.024, 2.931, 21.102], [0.189, 7.319, 21.099], [-1.85, 6.286, 21.09], [-3.904, 5.24, 21.1]]}, "structure_relaxed_in_r2scan": {"lattice_angstrom": [[6.291, 5.448, 0.0], [-7.864, 2.724, 0.0], [-2.499, 0.347, 35.632]], "species": ["Be", "Be", "Be", "Be", "Be", "Be", "Be", "Be", "Be", "Be", "Be", "Be", "Be", "Be", "Be", "Be", "Be", "Be", "Be", "Be", "Be", "Be", "N", "N", "N", "N", "N", "N", "N", "Be", "Be", "Be", "Ga", "Ga", "Ga", "Ga", "N", "N", "N", "N", "N", "N", "N", "Ga", "Ga", "Ga", "Al", "Al", "Al", "Al", "Al", "Al", "Al", "N", "N", "N", "N", "N", "N", "N", "Ga", "Ga", "Ga", "Ga", "Ga", "Ga", "Ga", "N", "N", "N", "N", "N", "N", "N", "Al", "Al", "Al", "Al", "Al", "Al", "Al", "N", "N", "N", "N", "N", "N", "N", "Ga", "Ga", "Ga", "Ga", "Ga", "Ga", "Ga", "N", "N", "N", "N", "N", "N", "N", "Al", "Al", "Al", "Al", "Al", "Al", "Al", "N", "N", "N", "N", "N", "N", "N", "Ga", "Ga", "Ga", "Ga", "Ga", "Ga", "Ga", "N", "N", "N", "N", "N", "N", "N", "Al", "Al", "Al", "Al", "Al", "Al", "Al", "N", "N", "N", "N", "N", "N", "N", "Be", "Be", "Be", "Be", "Be", "Be", "Be", "N", "N", "Be", "Be", "Be", "Be", "Be", "Be", "Be", "Be", "Be", "Be", "Be", "Be", "Be", "Be", "Be", "Be", "Be", "Be", "Be", "Be", "Be", "Be", "Be", "Be", "Be", "Be", "Be", "Be", "Be", "Be", "Be", "Be", "Be", "Be", "Be", "Be", "Be", "Be", "Be", "Be", "Be", "Be", "Be", "Be", "Be", "Be", "Be", "Be", "Be", "Be", "Be", "Be", "Be", "Be", "Be", "Be", "Be", "Be", "Be", "Be", "Be", "Be", "Be", "Be", "Be"], "cartesian_positions_angstrom": [[-2.852, 2.58, -12.825], [1.253, 4.774, -12.78], [-0.632, 5.989, -12.846], [5.281, 4.577, -12.774], [-4.768, 3.891, -12.72], [-6.834, 2.816, -12.739], [3.294, 5.785, -12.661], [-0.907, 1.394, -12.738], [-4.933, 1.612, -12.79], [1.131, 2.45, -12.653], [-0.825, 3.677, -12.773], [-2.697, 5.055, -12.649], [3.189, 3.535, -12.706], [-3.174, 3.858, -11.084], [-1.403, 5.013, -10.883], [-0.139, 2.612, -10.77], [2.354, 4.974, -10.623], [-3.176, 6.198, -10.653], [-0.03, 6.741, -10.954], [2.381, 2.242, -10.586], [-2.398, 1.567, -10.834], [0.249, 0.276, -10.288], [-1.459, 6.537, -9.929], [3.14, 3.634, -9.95], [1.317, 6.211, -9.873], [-0.456, 3.895, -9.751], [-1.06, 1.284, -9.866], [-6.049, 3.547, -9.831], [-3.189, 2.93, -9.755], [-4.737, 2.49, -10.084], [-0.035, 5.42, -9.4], [-1.61, 2.801, -9.363], [3.131, 3.633, -8.058], [-1.646, 6.419, -7.95], [-6.263, 3.635, -7.949], [-1.506, 0.864, -7.966], [-0.009, 5.478, -7.338], [-4.741, 2.705, -7.19], [-1.597, 2.717, -7.299], [-3.166, 5.443, -7.313], [3.188, 5.446, -7.319], [1.595, 2.729, -7.262], [6.318, 5.458, -7.238], [-3.244, 3.624, -7.893], [1.642, 6.391, -7.926], [0.031, 3.612, -7.815], [-4.725, 2.719, -5.333], [-3.151, 5.451, -5.397], [-1.583, 2.72, -5.385], [-0.006, 5.462, -5.402], [0.005, 0.009, -5.361], [1.586, 2.728, -5.372], [3.158, 5.446, -5.403], [-6.292, 3.641, -4.79], [3.154, 3.638, -4.814], [-3.144, 3.637, -4.81], [-1.575, 6.356, -4.82], [-1.574, 0.912, -4.811], [-0.004, 3.639, -4.834], [1.574, 6.34, -4.815], [-6.291, 3.632, -2.846], [3.145, 3.632, -2.846], [-3.145, 3.632, -2.846], [-1.573, 6.356, -2.846], [-1.573, 0.908, -2.846], [0.0, 3.632, -2.846], [1.573, 6.356, -2.846], [-4.718, 2.724, -2.178], [-3.145, 5.448, -2.178], [-1.573, 2.724, -2.178], [0.0, 5.448, -2.178], [0.0, 0.0, -2.178], [1.573, 2.724, -2.178], [3.145, 5.448, -2.178], [-4.718, 2.724, -0.286], [-3.145, 5.448, -0.286], [-1.573, 2.724, -0.286], [0.0, 5.448, -0.286], [0.0, 0.0, -0.286], [1.573, 2.724, -0.286], [3.145, 5.448, -0.286], [-6.291, 3.632, 0.286], [3.145, 3.632, 0.286], [-3.145, 3.632, 0.286], [-1.573, 6.356, 0.286], [-1.573, 0.908, 0.286], [0.0, 3.632, 0.286], [1.573, 6.356, 0.286], [-6.291, 3.632, 2.252], [3.145, 3.632, 2.252], [-3.145, 3.632, 2.252], [-1.573, 6.356, 2.252], [-1.573, 0.908, 2.252], [0.0, 3.632, 2.252], [1.573, 6.356, 2.252], [-4.718, 2.724, 2.919], [-3.145, 5.448, 2.919], [-1.573, 2.724, 2.919], [0.0, 5.448, 2.919], [0.0, 0.0, 2.919], [1.573, 2.724, 2.919], [3.145, 5.448, 2.919], [-4.718, 2.723, 4.817], [-3.147, 5.449, 4.815], [-1.575, 2.725, 4.821], [0.001, 5.45, 4.817], [-0.003, -0.001, 4.818], [1.574, 2.725, 4.822], [3.144, 5.447, 4.816], [-6.291, 3.628, 5.376], [3.15, 3.635, 5.389], [-3.15, 3.637, 5.382], [-1.575, 6.353, 5.38], [-1.578, 0.906, 5.381], [-0.001, 3.636, 5.375], [1.575, 6.356, 5.39], [-1.578, 6.351, 7.346], [0.0, 3.643, 7.341], [-6.291, 3.621, 7.343], [-1.59, 0.9, 7.349], [-3.155, 3.643, 7.351], [3.158, 3.637, 7.363], [1.579, 6.358, 7.364], [1.575, 2.72, 7.961], [-1.578, 2.725, 7.964], [6.28, 5.443, 7.984], [-0.003, 5.461, 8.007], [-4.715, 2.726, 8.019], [-3.139, 5.449, 8.043], [3.138, 5.444, 8.052], [1.565, 2.72, 9.842], [-1.577, 2.727, 9.844], [6.279, 5.446, 9.874], [-0.007, 5.462, 9.909], [-4.717, 2.739, 9.926], [-3.137, 5.445, 9.965], [3.145, 5.434, 9.979], [-0.003, 3.644, 10.366], [-6.311, 3.627, 10.416], [-1.563, 0.922, 10.456], [-3.122, 3.616, 10.494], [3.125, 3.592, 10.494], [1.557, 6.37, 10.527], [-1.564, 6.382, 10.528], [0.016, 3.401, 11.946], [-6.539, 3.753, 12.018], [2.874, 3.259, 12.06], [-1.332, 1.131, 12.05], [-2.863, 3.434, 12.09], [1.409, 6.47, 12.118], [-1.437, 6.612, 12.126], [1.394, 2.632, 12.65], [-1.409, 2.749, 12.712], [4.062, 4.713, 13.734], [0.149, 7.408, 13.802], [-0.209, 0.198, 13.748], [0.135, 5.232, 13.852], [-3.726, 5.184, 13.804], [0.009, 2.584, 13.784], [1.97, 3.828, 13.828], [-1.801, 4.032, 13.869], [-4.176, 2.952, 13.838], [-2.194, 1.7, 13.882], [-5.933, 4.252, 13.923], [2.143, 6.112, 13.994], [-1.805, 6.229, 14.076], [0.535, 1.52, 15.66], [-1.5, 0.476, 15.634], [2.766, 4.888, 15.679], [0.69, 3.842, 15.632], [-1.36, 2.782, 15.752], [-3.429, 1.787, 15.695], [0.795, 6.181, 15.699], [-1.186, 5.064, 15.714], [-3.25, 4.044, 15.665], [-5.36, 3.028, 15.678], [-1.116, 7.421, 15.692], [-3.163, 6.346, 15.684], [2.643, 2.597, 15.686], [-5.96, 4.185, 17.475], [-0.156, 0.414, 17.456], [4.089, 4.813, 17.468], [2.023, 3.778, 17.476], [-0.026, 2.722, 17.477], [-2.095, 1.668, 17.491], [2.151, 6.076, 17.493], [0.095, 5.021, 17.483], [-1.97, 3.985, 17.498], [-4.027, 2.93, 17.47], [0.207, 7.332, 17.479], [-1.84, 6.278, 17.488], [-3.899, 5.239, 17.467], [0.577, 1.532, 19.27], [-1.48, 0.492, 19.268], [2.754, 4.893, 19.271], [0.7, 3.846, 19.266], [-1.355, 2.797, 19.296], [-3.412, 1.746, 19.275], [0.822, 6.148, 19.282], [-1.235, 5.101, 19.277], [-3.292, 4.046, 19.269], [-5.345, 3.006, 19.262], [-1.119, 7.412, 19.266], [-3.17, 6.353, 19.262], [2.63, 2.592, 19.286], [-5.947, 4.194, 21.07], [-0.153, 0.426, 21.073], [4.07, 4.812, 21.054], [2.015, 3.759, 21.074], [-0.026, 2.741, 21.086], [-2.099, 1.671, 21.094], [2.133, 6.076, 21.089], [0.099, 5.024, 21.068], [-1.965, 3.98, 21.09], [-4.027, 2.918, 21.05], [0.196, 7.327, 21.066], [-1.845, 6.276, 21.04], [-3.914, 5.222, 21.043]]}}, {"contact_face": "(0001)", "contact_strains_percent": [1.9, 1.9], "area_angstrom2": 60.0, "formula": "Al27Be114Ga28N64", "electron_barrier_eV": 2.33, "hole_barrier_eV": 1.86, "interface_energy_J_per_m2": 0.06, "rough_electron_barrier_at_the_opposite_face_eV": -0.14, "k_mesh": [4, 4, 1], "largest_force_eV_per_angstrom": 0.121, "relaxation_settled": true, "thickest_mixed_layer_angstrom": 2.9, "contact_atoms": 114, "contact_atoms_over_3.6_angstrom_from_the_semiconductors": 71, "structure_from_the_learned_potential": {"lattice_angstrom": [[6.291, 5.448, 0.0], [-7.864, 2.724, 0.0], [-0.206, 2.448, 37.572]], "species": ["Be", "Be", "Be", "Be", "Be", "Be", "Be", "Be", "Be", "Be", "Be", "Be", "Be", "Be", "Be", "Be", "Be", "Be", "Be", "Be", "Be", "Be", "Be", "N", "N", "N", "N", "N", "N", "N", "Be", "Be", "Be", "Be", "Be", "Ga", "Ga", "N", "Ga", "N", "N", "N", "N", "N", "N", "Ga", "Ga", "Ga", "Ga", "Al", "Al", "Al", "Al", "Al", "Al", "Al", "N", "N", "N", "N", "N", "N", "N", "Ga", "Ga", "Ga", "Ga", "Ga", "Ga", "Ga", "N", "N", "N", "N", "N", "N", "N", "Al", "Al", "Al", "Al", "Al", "Al", "Al", "N", "N", "N", "N", "N", "N", "N", "Ga", "Ga", "Ga", "Ga", "Ga", "Ga", "Ga", "N", "N", "N", "N", "N", "N", "N", "Al", "Al", "Al", "Al", "Al", "Al", "Al", "N", "N", "N", "N", "N", "N", "N", "Ga", "Ga", "Ga", "Ga", "Ga", "Ga", "Ga", "N", "N", "N", "N", "N", "N", "N", "Be", "Al", "Al", "Al", "Al", "Al", "Al", "N", "N", "N", "N", "N", "N", "N", "Be", "Be", "Be", "Be", "Be", "Be", "Be", "N", "Be", "Be", "Be", "Be", "Be", "Be", "Be", "Be", "Be", "Be", "Be", "Be", "Be", "Be", "Be", "Be", "Be", "Be", "Be", "Be", "Be", "Be", "Be", "Be", "Be", "Be", "Be", "Be", "Be", "Be", "Be", "Be", "Be", "Be", "Be", "Be", "Be", "Be", "Be", "Be", "Be", "Be", "Be", "Be", "Be", "Be", "Be", "Be", "Be", "Be", "Be", "Be", "Be", "Be", "Be", "Be", "Be", "Be", "Be", "Be", "Be", "Be", "Be", "Be", "Be", "Be", "Be", "Be", "Be", "Be", "Be", "Be", "Be", "Be", "Be", "Be", "Be", "Be"], "cartesian_positions_angstrom": [[-4.31, 5.525, -13.059], [-4.488, 1.683, -13.087], [-5.565, 3.756, -13.022], [1.329, 3.157, -13.072], [-2.315, 1.422, -12.95], [-1.032, 3.37, -12.933], [-1.96, 5.396, -12.976], [0.437, 5.278, -13.076], [-0.048, 1.324, -12.88], [-3.303, 3.526, -12.932], [2.656, 4.966, -12.97], [-0.486, 7.336, -12.968], [4.92, 4.724, -12.991], [0.274, 4.026, -11.477], [-6.888, 3.263, -11.152], [3.898, 3.934, -11.364], [0.812, 6.657, -11.336], [-1.628, 6.75, -11.28], [5.104, 5.808, -11.197], [-4.625, 4.025, -10.861], [-1.963, 4.461, -10.895], [-0.805, 2.289, -10.654], [-3.333, 2.198, -10.446], [0.166, 3.602, -9.899], [1.881, 1.328, -9.998], [-2.056, 1.252, -9.986], [3.246, 3.792, -9.813], [-1.566, 5.926, -9.699], [1.513, 6.263, -9.865], [-3.221, 3.817, -9.958], [2.988, 5.475, -10.07], [0.032, 5.343, -9.779], [-1.535, 7.62, -9.501], [1.761, 2.938, -10.097], [-3.22, 5.492, -9.557], [-1.649, 0.988, -8.068], [-3.156, 3.577, -7.952], [-1.56, 8.149, -7.823], [1.563, 6.407, -7.913], [3.154, 5.522, -7.259], [0.069, 5.388, -7.243], [1.584, 2.71, -7.267], [-3.208, 5.414, -7.298], [-1.573, 2.734, -7.294], [-4.734, 2.744, -7.29], [-6.165, 3.706, -8.125], [-1.549, 6.221, -7.649], [0.016, 3.57, -7.902], [3.105, 3.72, -7.809], [-4.72, 2.727, -5.383], [-3.18, 5.424, -5.364], [-1.574, 2.729, -5.379], [0.044, 5.422, -5.339], [0.005, 0.015, -5.321], [1.57, 2.719, -5.366], [3.15, 5.469, -5.361], [-6.301, 3.622, -4.858], [3.141, 3.64, -4.84], [-3.148, 3.625, -4.833], [-1.573, 6.361, -4.927], [-1.551, 0.906, -4.862], [-0.003, 3.618, -4.823], [1.58, 6.367, -4.82], [-6.291, 3.632, -2.846], [3.145, 3.632, -2.846], [-3.145, 3.632, -2.846], [-1.573, 6.356, -2.846], [-1.573, 0.908, -2.846], [0.0, 3.632, -2.846], [1.573, 6.356, -2.846], [-4.718, 2.724, -2.178], [-3.145, 5.448, -2.178], [-1.573, 2.724, -2.178], [0.0, 5.448, -2.178], [0.0, 0.0, -2.178], [1.573, 2.724, -2.178], [3.145, 5.448, -2.178], [-4.718, 2.724, -0.286], [-3.145, 5.448, -0.286], [-1.573, 2.724, -0.286], [0.0, 5.448, -0.286], [0.0, 0.0, -0.286], [1.573, 2.724, -0.286], [3.145, 5.448, -0.286], [-6.291, 3.632, 0.286], [3.145, 3.632, 0.286], [-3.145, 3.632, 0.286], [-1.573, 6.356, 0.286], [-1.573, 0.908, 0.286], [0.0, 3.632, 0.286], [1.573, 6.356, 0.286], [-6.291, 3.632, 2.252], [3.145, 3.632, 2.252], [-3.145, 3.632, 2.252], [-1.573, 6.356, 2.252], [-1.573, 0.908, 2.252], [0.0, 3.632, 2.252], [1.573, 6.356, 2.252], [-4.718, 2.724, 2.919], [-3.145, 5.448, 2.919], [-1.573, 2.724, 2.919], [0.0, 5.448, 2.919], [0.0, 0.0, 2.919], [1.573, 2.724, 2.919], [3.145, 5.448, 2.919], [-4.72, 2.726, 4.814], [-3.146, 5.45, 4.814], [-1.566, 2.726, 4.812], [-0.001, 5.443, 4.812], [0.004, 0.002, 4.815], [1.573, 2.727, 4.815], [3.146, 5.446, 4.815], [-6.29, 3.636, 5.388], [3.145, 3.631, 5.391], [-3.142, 3.63, 5.382], [-1.571, 6.354, 5.385], [-1.573, 0.91, 5.386], [0.001, 3.632, 5.401], [1.568, 6.354, 5.383], [-3.13, 3.627, 7.334], [1.558, 6.353, 7.336], [-1.568, 6.352, 7.34], [-1.575, 0.916, 7.342], [-6.291, 3.667, 7.355], [3.121, 3.618, 7.36], [0.023, 3.623, 7.379], [-4.714, 2.725, 7.987], [-1.572, 8.171, 7.993], [3.138, 5.454, 7.993], [-3.143, 5.442, 7.998], [-1.568, 2.727, 8.038], [1.573, 2.726, 8.066], [-0.006, 5.45, 8.044], [1.598, 2.739, 9.804], [-4.732, 2.756, 9.846], [0.027, 0.028, 9.855], [3.117, 5.423, 9.856], [-3.181, 5.446, 9.863], [-1.519, 2.725, 9.928], [-0.009, 5.415, 9.935], [-6.283, 3.681, 10.415], [3.086, 3.604, 10.416], [-1.58, 0.9, 10.459], [1.563, 6.378, 10.472], [-3.14, 3.625, 10.483], [-1.594, 6.362, 10.489], [0.068, 3.601, 10.494], [-6.172, 3.722, 11.97], [3.286, 3.699, 11.97], [-1.595, 0.639, 12.013], [0.393, 3.447, 12.013], [1.544, 6.552, 12.03], [-1.876, 6.56, 12.038], [-3.328, 3.527, 12.049], [4.564, 4.564, 12.69], [-6.144, 2.178, 13.719], [-4.776, 4.133, 13.734], [3.384, 5.361, 13.767], [-3.806, 2.021, 13.778], [0.653, 1.624, 13.798], [-3.382, 5.953, 13.818], [1.968, 3.402, 13.829], [5.756, 5.179, 13.84], [-1.567, 1.948, 13.872], [1.135, 5.479, 13.863], [-2.438, 3.97, 13.938], [-1.046, 5.732, 13.942], [-0.224, 3.694, 14.023], [2.241, 4.781, 15.624], [-2.75, 1.226, 15.619], [1.247, 6.897, 15.614], [-1.05, 7.127, 15.637], [4.518, 4.596, 15.712], [-1.429, 3.132, 15.688], [-3.717, 3.341, 15.626], [-6.012, 3.545, 15.595], [-0.47, 1.037, 15.634], [-0.052, 5.018, 15.689], [-2.368, 5.257, 15.668], [-4.662, 5.429, 15.604], [0.893, 2.892, 15.666], [1.141, 5.574, 17.434], [-3.828, 2.014, 17.417], [-6.121, 2.214, 17.416], [5.732, 5.149, 17.442], [3.43, 5.364, 17.434], [-2.504, 3.898, 17.446], [-4.805, 4.101, 17.411], [0.769, 1.58, 17.426], [-1.532, 1.794, 17.44], [-1.165, 5.783, 17.449], [-3.471, 5.986, 17.441], [2.102, 3.473, 17.427], [-0.198, 3.681, 17.45], [2.22, 4.799, 19.208], [-2.741, 1.238, 19.211], [1.253, 6.896, 19.202], [-1.045, 7.105, 19.217], [4.52, 4.59, 19.227], [-1.41, 3.124, 19.23], [-3.708, 3.333, 19.21], [-6.004, 3.544, 19.202], [-0.44, 1.028, 19.221], [-0.081, 5.009, 19.228], [-2.377, 5.22, 19.229], [-4.675, 5.428, 19.206], [0.888, 2.915, 19.222], [1.124, 5.565, 20.982], [-3.82, 2.001, 20.985], [-6.126, 2.217, 20.981], [5.726, 5.149, 21.007], [3.425, 5.35, 20.991], [-2.49, 3.891, 21.007], [-4.786, 4.097, 20.986], [0.773, 1.584, 20.998], [-1.527, 1.791, 21.002], [-1.173, 5.78, 21.012], [-3.464, 5.983, 21.011], [2.096, 3.466, 20.992], [-0.203, 3.681, 21.011], [2.183, 4.796, 22.763], [-2.733, 1.203, 22.768], [1.273, 6.901, 22.739], [-1.037, 7.115, 22.791], [4.521, 4.577, 22.8], [-1.414, 3.111, 22.804], [-3.678, 3.3, 22.787], [-5.986, 3.562, 22.758], [-0.42, 1.024, 22.797], [-0.118, 5.012, 22.795], [-2.393, 5.208, 22.833], [-4.681, 5.442, 22.777], [0.863, 2.922, 22.792]]}, "structure_relaxed_in_r2scan": {"lattice_angstrom": [[6.291, 5.448, 0.0], [-7.864, 2.724, 0.0], [-0.119, 2.677, 37.688]], "species": ["Be", "Be", "Be", "Be", "Be", "Be", "Be", "Be", "Be", "Be", "Be", "Be", "Be", "Be", "Be", "Be", "Be", "Be", "Be", "Be", "Be", "Be", "Be", "N", "N", "N", "N", "N", "N", "N", "Be", "Be", "Be", "Be", "Be", "Ga", "Ga", "N", "Ga", "N", "N", "N", "N", "N", "N", "Ga", "Ga", "Ga", "Ga", "Al", "Al", "Al", "Al", "Al", "Al", "Al", "N", "N", "N", "N", "N", "N", "N", "Ga", "Ga", "Ga", "Ga", "Ga", "Ga", "Ga", "N", "N", "N", "N", "N", "N", "N", "Al", "Al", "Al", "Al", "Al", "Al", "Al", "N", "N", "N", "N", "N", "N", "N", "Ga", "Ga", "Ga", "Ga", "Ga", "Ga", "Ga", "N", "N", "N", "N", "N", "N", "N", "Al", "Al", "Al", "Al", "Al", "Al", "Al", "N", "N", "N", "N", "N", "N", "N", "Ga", "Ga", "Ga", "Ga", "Ga", "Ga", "Ga", "N", "N", "N", "N", "N", "N", "N", "Be", "Al", "Al", "Al", "Al", "Al", "Al", "N", "N", "N", "N", "N", "N", "N", "Be", "Be", "Be", "Be", "Be", "Be", "Be", "N", "Be", "Be", "Be", "Be", "Be", "Be", "Be", "Be", "Be", "Be", "Be", "Be", "Be", "Be", "Be", "Be", "Be", "Be", "Be", "Be", "Be", "Be", "Be", "Be", "Be", "Be", "Be", "Be", "Be", "Be", "Be", "Be", "Be", "Be", "Be", "Be", "Be", "Be", "Be", "Be", "Be", "Be", "Be", "Be", "Be", "Be", "Be", "Be", "Be", "Be", "Be", "Be", "Be", "Be", "Be", "Be", "Be", "Be", "Be", "Be", "Be", "Be", "Be", "Be", "Be", "Be", "Be", "Be", "Be", "Be", "Be", "Be", "Be", "Be", "Be", "Be", "Be", "Be"], "cartesian_positions_angstrom": [[-4.36, 5.262, -13.152], [-4.575, 1.413, -13.302], [-5.654, 3.486, -13.158], [1.163, 2.921, -13.095], [-2.405, 1.142, -13.145], [-1.188, 3.073, -13.025], [-2.015, 5.165, -13.087], [0.462, 5.06, -13.219], [-0.198, 1.097, -13.139], [-3.421, 3.244, -13.214], [2.626, 4.676, -13.124], [-0.543, 7.1, -13.085], [4.872, 4.52, -13.142], [-0.267, 4.129, -11.518], [-6.94, 3.329, -11.501], [3.889, 3.737, -11.467], [0.885, 6.404, -11.5], [-1.684, 6.439, -11.309], [5.112, 5.671, -11.324], [-4.816, 3.738, -10.761], [-2.558, 3.947, -11.443], [-0.865, 2.263, -10.723], [-3.356, 1.998, -10.255], [0.148, 3.57, -9.952], [1.614, 1.008, -9.932], [-1.958, 1.09, -9.993], [3.219, 3.604, -9.897], [-1.4, 6.161, -9.611], [1.625, 6.23, -9.95], [-3.342, 3.689, -9.965], [3.065, 5.306, -10.159], [0.082, 5.34, -9.884], [-1.01, 7.759, -9.945], [1.649, 2.807, -10.143], [-3.02, 5.439, -9.921], [-1.603, 0.94, -8.036], [-3.162, 3.624, -7.97], [-1.586, 8.224, -7.328], [1.566, 6.361, -7.944], [3.151, 5.466, -7.292], [0.042, 5.41, -7.232], [1.578, 2.735, -7.293], [-3.174, 5.422, -7.239], [-1.59, 2.732, -7.309], [-4.72, 2.717, -7.287], [-6.255, 3.657, -7.956], [-1.564, 6.336, -7.728], [-0.015, 3.602, -7.966], [3.158, 3.65, -7.914], [-4.719, 2.721, -5.38], [-3.16, 5.436, -5.348], [-1.578, 2.724, -5.394], [0.022, 5.432, -5.348], [-0.006, 0.027, -5.39], [1.571, 2.727, -5.384], [3.151, 5.456, -5.386], [-6.289, 3.635, -4.825], [3.139, 3.639, -4.816], [-3.147, 3.624, -4.812], [-1.571, 6.364, -4.837], [-1.574, 0.914, -4.821], [-0.004, 3.62, -4.812], [1.581, 6.358, -4.81], [-6.291, 3.632, -2.846], [3.145, 3.632, -2.846], [-3.145, 3.632, -2.846], [-1.573, 6.356, -2.846], [-1.573, 0.908, -2.846], [0.0, 3.632, -2.846], [1.573, 6.356, -2.846], [-4.718, 2.724, -2.178], [-3.145, 5.448, -2.178], [-1.573, 2.724, -2.178], [0.0, 5.448, -2.178], [0.0, 0.0, -2.178], [1.573, 2.724, -2.178], [3.145, 5.448, -2.178], [-4.718, 2.724, -0.286], [-3.145, 5.448, -0.286], [-1.573, 2.724, -0.286], [0.0, 5.448, -0.286], [0.0, 0.0, -0.286], [1.573, 2.724, -0.286], [3.145, 5.448, -0.286], [-6.291, 3.632, 0.286], [3.145, 3.632, 0.286], [-3.145, 3.632, 0.286], [-1.573, 6.356, 0.286], [-1.573, 0.908, 0.286], [0.0, 3.632, 0.286], [1.573, 6.356, 0.286], [-6.291, 3.632, 2.252], [3.145, 3.632, 2.252], [-3.145, 3.632, 2.252], [-1.573, 6.356, 2.252], [-1.573, 0.908, 2.252], [0.0, 3.632, 2.252], [1.573, 6.356, 2.252], [-4.718, 2.724, 2.919], [-3.145, 5.448, 2.919], [-1.573, 2.724, 2.919], [0.0, 5.448, 2.919], [0.0, 0.0, 2.919], [1.573, 2.724, 2.919], [3.145, 5.448, 2.919], [-4.721, 2.727, 4.823], [-3.148, 5.45, 4.822], [-1.568, 2.727, 4.82], [-0.003, 5.444, 4.821], [0.003, 0.004, 4.823], [1.571, 2.727, 4.824], [3.144, 5.447, 4.824], [-6.291, 3.637, 5.381], [3.144, 3.633, 5.38], [-3.142, 3.631, 5.375], [-1.573, 6.357, 5.376], [-1.573, 0.912, 5.377], [-0.0, 3.634, 5.392], [1.567, 6.356, 5.375], [-3.131, 3.627, 7.34], [1.556, 6.356, 7.34], [-1.572, 6.356, 7.344], [-1.574, 0.918, 7.345], [-6.292, 3.669, 7.364], [3.12, 3.62, 7.362], [0.02, 3.625, 7.383], [-4.715, 2.728, 7.972], [-1.574, 8.174, 7.98], [3.138, 5.457, 7.972], [-3.146, 5.444, 7.98], [-1.569, 2.726, 8.024], [1.572, 2.731, 8.048], [-0.01, 5.453, 8.021], [1.598, 2.747, 9.813], [-4.735, 2.76, 9.848], [0.022, 0.029, 9.862], [3.121, 5.424, 9.848], [-3.187, 5.453, 9.861], [-1.52, 2.721, 9.931], [-0.019, 5.42, 9.926], [-6.283, 3.684, 10.403], [3.089, 3.612, 10.402], [-1.583, 0.892, 10.456], [1.561, 6.38, 10.449], [-3.141, 3.628, 10.47], [-1.605, 6.367, 10.473], [0.064, 3.61, 10.482], [-6.18, 3.749, 11.95], [3.256, 3.731, 11.967], [-1.592, 0.63, 12.027], [0.321, 3.532, 12.023], [1.534, 6.485, 12.007], [-1.884, 6.528, 12.041], [-3.275, 3.557, 12.036], [4.561, 4.54, 12.696], [-6.138, 2.135, 13.666], [-4.786, 4.103, 13.704], [3.39, 5.33, 13.747], [-3.786, 2.007, 13.736], [0.63, 1.602, 13.766], [-3.36, 5.904, 13.785], [1.976, 3.344, 13.795], [5.76, 5.148, 13.818], [-1.581, 1.936, 13.837], [1.154, 5.39, 13.819], [-2.402, 3.936, 13.917], [-1.022, 5.676, 13.879], [-0.218, 3.646, 14.016], [2.255, 4.739, 15.594], [-2.726, 1.176, 15.591], [1.257, 6.857, 15.575], [-1.04, 7.087, 15.608], [4.531, 4.548, 15.677], [-1.404, 3.082, 15.669], [-3.689, 3.309, 15.599], [-6.002, 3.5, 15.563], [-0.458, 0.987, 15.613], [-0.047, 4.975, 15.665], [-2.344, 5.232, 15.638], [-4.637, 5.389, 15.576], [0.909, 2.851, 15.641], [1.152, 5.541, 17.401], [-3.813, 1.982, 17.39], [-6.112, 2.186, 17.387], [5.743, 5.118, 17.427], [3.44, 5.331, 17.407], [-2.478, 3.86, 17.416], [-4.786, 4.069, 17.381], [0.784, 1.555, 17.4], [-1.517, 1.768, 17.412], [-1.152, 5.756, 17.418], [-3.452, 5.944, 17.415], [2.113, 3.447, 17.398], [-0.188, 3.654, 17.422], [2.241, 4.767, 19.184], [-2.717, 1.194, 19.186], [1.266, 6.862, 19.174], [-1.03, 7.072, 19.195], [4.538, 4.551, 19.196], [-1.391, 3.08, 19.191], [-3.685, 3.297, 19.179], [-5.987, 3.504, 19.169], [-0.425, 0.987, 19.201], [-0.061, 4.969, 19.199], [-2.36, 5.179, 19.192], [-4.658, 5.391, 19.177], [0.905, 2.88, 19.187], [1.14, 5.534, 20.958], [-3.812, 1.968, 20.954], [-6.106, 2.192, 20.958], [5.74, 5.118, 20.996], [3.435, 5.314, 20.965], [-2.487, 3.858, 20.966], [-4.775, 4.081, 20.943], [0.785, 1.566, 20.975], [-1.515, 1.762, 20.973], [-1.162, 5.754, 20.992], [-3.459, 5.959, 20.96], [2.102, 3.442, 20.956], [-0.192, 3.668, 20.968], [2.198, 4.786, 22.76], [-2.7, 1.176, 22.722], [1.301, 6.838, 22.733], [-1.002, 7.074, 22.785], [4.546, 4.556, 22.752], [-1.409, 3.074, 22.736], [-3.671, 3.234, 22.732], [-5.973, 3.535, 22.704], [-0.39, 0.97, 22.803], [-0.093, 4.993, 22.771], [-2.378, 5.17, 22.764], [-4.69, 5.425, 22.733], [0.857, 2.904, 22.758]]}}], "notes_on_the_results": {"notes": ["in cell 3 one or more of the contact's atoms have at least four N neighbours, as in their nitride, which the mixed layer's thickness can miss; the barrier is that of this reacted interface", "in cells 1, 2 and 3 the two interfaces together hold much more N than the semiconductor's formula gives, as the search could add and remove atoms; a real contact with less N to draw on could have another barrier", "in 2 of its 3 cells the two crystals have mixed, so the interface isn't abrupt: the barrier there is that of the mixed layer found, and not of the contact's own crystal and face, and the interface energy includes the heat of that reaction, as far as this thin cell and short search let it go", "the search could add or remove atoms at the chemical potentials given, as if from a reservoir, and the interface energy includes what that gained; had the two crystals been their only source, with pure elements left over or the alloy's proportions shifted, the same cells would give 0.49 J/m², or less if those elements reacted in turn"]}, "run_times": ["structure search with the learned potential PET-MAD, 4 runs (130 to 233 atoms): 588 to 1,384 s each on 16 vCPUs (AMD EPYC, Intel Xeon).", "r²SCAN relaxation in our DFT code, 3 runs (130 to 233 atoms): 193 to 535 s each on 16 vCPUs (AMD EPYC, Intel Xeon).", "r²SCAN single point in our DFT code (130 atoms): 524 s on 16 vCPUs (AMD EPYC).", "r²SCAN single point in our DFT code, 2 runs (218 to 233 atoms): 115 to 159 s each on 16 vCPUs (AMD EPYC)."]}